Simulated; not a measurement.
{"material": "amorphous In₆₄Zn₂₃W₁₃ oxide", "nominal_atomic_percent": {"In": 24.81, "O": 61.24, "W": 5.04, "Zn": 8.91}, "how_its_cells_were_made": "The learned potential PET-MAD-S 1.6 cooled 6 melts of about 100 atoms (starting temperature 2900 to 3600 K) at 65 to 78 K/ps, with its pressure corrected to DFT's, to 45% of their starting temperature, and then to 300 K in a few ps. VASP, in r²SCAN+rVV10 without spin, then relaxed each glass's atoms and volume at 0 K. Springs kept the hot anions from pairing. So fast a quench leaves more disorder than a real glass has, and the composition may really crystallise or unmix.", "cells": 6, "density": {"method": "The volume that VASP's r²SCAN+rVV10 gave after the learned potential's quench.", "known_error": "It was 4% from the measured density (root mean square) in 45 oxide glasses and dense films.", "g_per_cm3": 6.79}, "thermal_conductivity": {"method": "Calculated by the harmonic theory of Allen and Feldman, in r²SCAN+rVV10 without spin, by our plane-wave PAW DFT code. That relaxed each cell's atoms again at its volume, to 0.003 eV/Å, and found its force constants by perturbation theory, at 500 eV and Γ. They were interpolated to 4×4×4 wavevectors, with the long-ranged forces of the Born charges. A mode's diffusivity sums its couplings to the others by the heat flux, and we gave that sum's delta function a Gaussian's standard deviation of 0.93 to 1 meV, which is four spacings of the lower half of the modes. The modes have Bose–Einstein statistics, and the structure is frozen at every temperature. Anharmonicity, the long free paths of sound waves, any electrons' heat and a film's interfaces are left out.", "known_error": "It usually reads low, and it failed its check on films. For about 55 bulk oxide glasses at room temperature, it gave a median 0.8 of the measured value, and 0.65 to 1.1 for eight in ten. About a quarter of those were measured as diffusivities, which we multiplied by our own heat capacities. For 19 oxide and nitride films the median was 0.8 too, but that range was 0.5 to 1.6, and it predicted the changes between one laboratory's films no better than assuming none. In–Zn and In–Ga–Zn oxides read 0.45 to 0.75, and no oxide of Hf or Zr could be checked. Other temperatures are nearly unchecked, and the cold values can be much lower still, as Si₃N₄'s was at 100 K.", "numerical_tests": "In tests on three to fourteen oxide cells each, other k-points, a higher cutoff or HSE06 moved the value at 300 K by under 2%. Twice the atoms moved Al₂O₃'s by 2%, and SiO₂'s by −1 ± 8%. VASP's force constants, with our own sum, agreed within 3% in two cells.", "cautions": ["Some of these results are doubtful; see the notes after them."], "at_300_k_w_per_m_k": 0.731, "its_standard_error_over_the_cells": 0.01, "by_cell_at_300_k_w_per_m_k": {"1": 0.685, "2": 0.758, "3": 0.761, "4": 0.737, "5": 0.728, "6": 0.717}, "thermal_diffusivity_at_300_k_mm2_per_s": 0.294, "by_temperature_w_per_m_k": {"100 K": 0.418, "150 K": 0.544, "200 K": 0.631, "250 K": 0.69, "300 K": 0.731, "400 K": 0.781, "500 K": 0.808, "600 K": 0.824}, "notes_on_the_results": {"cautions": ["In cell 4, some interpolated modes away from Γ are imaginary, and are left out."]}}, "minimum_thermal_conductivity": {"method": "Cahill and Pohl's formula, for comparison, with the speeds of sound from Voigt's averages of VASP's r²SCAN+rVV10 elastic constants. For those a learned potential proposed how the ions follow a strain.", "known_error": "For about 75 oxides and nitrides, the value at 300 K was a median 1.0 times the measured one, and 0.7 to 1.6 for eight in ten. Such cells' Young's moduli average about a fifth under the measured ones, so the speeds are probably a tenth low.", "longitudinal_and_transverse_speeds_km_per_s": [4.59, 2.28], "at_300_k_w_per_m_k": 0.84, "at_high_temperature_w_per_m_k": 0.92}, "thermodynamics": {"method": "Our harmonic sums over the same r²SCAN+rVV10 modes of our DFT code, at constant volume.", "known_error": "They weren't checked against measurements. They leave out anharmonicity, expansion, the glass transition and the configurational entropy.", "heat_capacity_j_per_g_k": {"100 K": 0.172, "150 K": 0.244, "200 K": 0.299, "250 K": 0.338, "300 K": 0.367, "400 K": 0.403, "500 K": 0.423, "600 K": 0.436}, "vibrational_entropy_at_300_k_j_per_k_and_mole_of_atoms": 22.6, "zero_point_energy_mev_per_atom": 62.1}, "vibrations": {"method": "Our sums over the same harmonic r²SCAN+rVV10 modes and Allen–Feldman diffusivities of our DFT code, with the cells pooled. A participation ratio is 1 where all atoms share a mode's energy equally.", "known_error": "They weren't checked against measurements. In four cells of various glasses, VASP's wavenumbers agreed within about 5 cm⁻¹ (root mean square). So small a cell describes the lowest band poorly, and overstates a localised mode's participation ratio.", "columns": ["per cent of the modes", "their mean diffusivity in mm²/s", "per cent of the conductivity at 300 K", "their mean participation ratio at Γ", "per cent of the infrared intensity at Γ, by the Born charges of every cell"], "by_wavenumber_per_cm": {"0 to 50": [2.4, 0.693, 7.3, 0.18, 0.3], "50 to 100": [10.5, 0.409, 18.4, 0.28, 1.3], "100 to 150": [12.2, 0.36, 18.5, 0.32, 2.6], "150 to 200": [9.9, 0.342, 13.9, 0.38, 4.6], "200 to 250": [8.9, 0.252, 8.8, 0.37, 5.3], "250 to 300": [6.7, 0.184, 4.7, 0.33, 8.0], "300 to 350": [6.3, 0.226, 5.1, 0.28, 11.4], "350 to 400": [6.6, 0.249, 5.5, 0.28, 12.0], "400 to 450": [6.2, 0.246, 4.7, 0.26, 11.0], "450 to 500": [6.4, 0.218, 4.0, 0.24, 10.2], "500 to 550": [5.8, 0.225, 3.4, 0.23, 7.7], "550 to 600": [5.0, 0.198, 2.4, 0.18, 6.0], "600 to 650": [4.5, 0.17, 1.7, 0.15, 4.8], "650 to 700": [3.0, 0.154, 0.9, 0.1, 3.8], "700 to 750": [1.7, 0.128, 0.4, 0.08, 3.7], "750 to 800": [1.1, 0.139, 0.2, 0.06, 2.8], "800 to 850": [1.0, 0.079, 0.1, 0.05, 2.2], "850 to 900": [0.7, 0.025, 0.0, 0.04, 1.0], "900 to 950": [0.9, 0.024, 0.0, 0.03, 1.3], "950 to 1000": [0.1, 0.0, 0.0, 0.02, 0.0]}}, "dielectric_response": {"method": "Perturbation theory in r²SCAN+rVV10 by our DFT code, on a shifted 2×2×2 mesh, with the ions' part from the harmonic modes at Γ. One soft mode can dominate that part in a cell, so these are medians over every cell.", "known_error": "These weren't themselves checked against measurements. In 356 oxide cells both constants were a median 2% above those of a method in VASP, whose static constant erred by about 25% against measured oxides. That one was 1.6 to 1.8 times too high for five of nine films with much La or Zr, and only 0.4 to 0.6 of the four highest measured constants, those of Nb₂O₅, SrTa₂O₆, LaLuO₃ and a bismuth borate.", "electronic_dielectric_constant": 4.45, "static_dielectric_constant": 17.1, "mean_born_charges_e": {"In": 3.36, "O": -2.17, "W": 6.08, "Zn": 2.19}}, "run_times": ["r²SCAN+rVV10 relaxation, perturbation theory with a field and Allen–Feldman sums in our DFT code, 6 runs (98 to 103 atoms): 522 to 790 s each on 16 vCPUs (AMD EPYC)."]}